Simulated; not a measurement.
{"formula": "SrAgBi", "space_group": "P6_3/mmc", "property": "plasma frequency and Fermi velocity", "method": {"name": "r²SCAN+rVV10", "program": "The DFT code and BoltzTraP2 26.3.1", "known_error": "In our tests on 28 metals, its plasma frequencies missed the measured ones by 13% in the median and were mostly too high, most of all in the magnets Fe and FeSn, at 1.7 and 2.6 times the measured."}, "caution": "Some of these results are doubtful; see the notes after them.", "values": {"plasma_frequency_eV": null, "rms_fermi_velocity_1e5_m_per_s": null, "resistivity_times_mean_free_path_1e-16_ohm_m2": null}, "structure": {"cell": {"a": 4.879, "c": 8.597}, "sites": [["Sr", "2a", 0, 0, 0], ["Ag", "2c", "1/3", "2/3", 0.25], ["Bi", "2d", "1/3", "2/3", 0.75]], "relaxed_in": "r²SCAN+rVV10", "starting_structure": "a measured one from the Crystallography Open Database"}, "ground_state": {"method": "r²SCAN+rVV10", "program": "dft", "energy_above_hull_meV_per_atom": 0, "magnetic_order": "none"}, "notes_on_the_results": {"notes": ["BoltzTraP2 interpolated the bands from 1463 irreducible k-points. The sums over the Fermi surface are at 300 K, without spin–orbit coupling. The plasma frequency is Drude's, unscreened. All electrons are taken to have one mean free path λ, which isn't calculated. Correlations that make electrons heavier are left out. The figures below failed a check, so they are only a guide, and aren't given as values.", "The plasma frequency is 0.36 eV in the ab plane and 0.14 along c, with a root mean square of 0.31. The root-mean-square velocity is 3.93 × 10⁵ m/s.", "The resistivity times λ is 1800 × 10⁻¹⁶ Ω m² in the ab plane and 7200 along c, with a harmonic mean of 2400. A product of over 999 isn't given as a value, since it is only rough, and the k-mesh's noise can make it far too low.", "With under 0.02 states per eV and atom at the Fermi level the sums are unsure, since the k-meshes may miss or misjudge such small pockets of carriers.", "A plasma frequency under 0.2 eV may be mostly the k-mesh's noise.", "A check of the slopes at some points suggests that the interpolation makes the plasma frequency about 4% too low.", "The remaining notes are on the crystal's structure and ground state.", "The ground state's bands, in r²SCAN+rVV10, touch or overlap only slightly, and that functional can close a real gap."]}, "run_times": {"this_property": ["r²SCAN+rVV10 single point with band energies (6 atoms, 320 k-points, bands at 56 k-points): 7 s on 4 vCPUs (AMD EPYC).", "r²SCAN+rVV10 single point with band energies, 8 runs (6 atoms, 320 k-points): from 4 s (bands at 120 k-points) to 59 s (bands at 1,463 k-points) on 16 vCPUs, summing to 2.4 min.", "BoltzTraP2, band interpolation and Boltzmann transport, 5 runs (6 atoms, 4 bands): from 4 s (56 irreducible k-points) to 17 s (1,463 irreducible k-points) on 4 vCPUs (Intel Xeon), summing to 36 s.", "Together these used 42 vCPU-minutes."]}}